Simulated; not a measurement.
{"material": "Zr₂Ag on 3C-SiC(001)", "family": "contacts to silicon carbide", "design": {"semiconductor": "3C-SiC", "face": "(001)", "contact": "Zr2Ag"}, "name": "Zr₂Ag on 3C-SiC(001)", "semiconductor": "3C-SiC", "semiconductor_face": "(001)", "contact": "Zr2Ag", "contact_structure": "relaxed from COD 1509570", "contact_space_group": "I4/mmm", "spin": "none, so any magnetic order is left out", "terminating_element": null, "segregated_element": null, "method": "Periodic cells of alternating semiconductor and contact, each with two interfaces and its own orientation of the contact, which takes the strain. The learned potential PET-MAD chose each cell's endings and arrangement. Our DFT code then relaxed all but the semiconductor's middle in r²SCAN (PAW, 480 eV). A barrier joins r²SCAN's Fermi level to the bulk's HSE06 band edges through the electrostatic potential in that middle, with spin–orbit coupling in the valence edge. It and the interface energy are means of the cell's two interfaces. The interface energy is against the bulk semiconductor and the strained contact, whose strain energy is the learned potential's, at the chemical potentials given, which are in the middle of any range that is left free, and against the pure element for any added atoms. That with no reservoir has each cell at the potentials that favour it least, of those that the two crystals allow. A relaxation has settled once its forces are under 0.12 eV/Å and the next step promises under 0.03 eV, or once they are under 0.35 eV/Å and two steps have gained under 0.03 eV.", "check_against_measurements": {"summary": "This method failed its comparison with measurements on such contacts. Against 8 published barriers of cleanly laid or reacted contacts on bare 6H-SiC, it was 0.39 eV off (root mean square), and 0.18 eV too high on average. Seven more, on oxygen-covered 3C-SiC, were 0.71 eV too low. Over all 15, the difference between two contacts was 0.51 eV off, which is worse than the 0.41 eV of predicting none, and had the right sign in only 12 of 23 pairs that differ by 0.2 eV or more. Most compounds, and interface energies, are unchecked. The calculated gaps are 0.11 to 0.14 eV under the measured ones in Hara's thesis (Kyoto University). So these values are this method's, and aren't known to be a real contact's.", "properties": {}}, "notes": ["every interface is clean and at 0 K; the search lets the outer 3 to 4 Å of each crystal mix, which for a reactive metal can take up most or all of the contact, as that may be only 11 Å thick", "the search is short and can miss the lowest arrangement, and the barriers have no image lowering or band bending", "the k-mesh is shifted to leave out the zone's centre, so states at a band's very edge aren't sampled; a negative barrier means that the Fermi level lies in the band, and its size is rough", "VASP supplied the band edges' small steps from the k-mesh to the true extrema, and the spin–orbit shift"], "caution": "Some of these results are doubtful; see the notes after them.", "electron_barrier_eV": 0.2, "hole_barrier_eV": 2.02, "hse06_band_gap_eV": 2.22, "interface_energy_J_per_m2": 1.21, "interface_energy_with_no_reservoir_J_per_m2": 1.43, "values_are": "means over the cells", "cells_without_a_result": 0, "barrier_standard_error_eV": 0.16, "barrier_standard_error_is": "from the 0.27 eV by which such a contact's cells usually scatter", "chemical_potentials_against_the_elements_eV": {"Si": -0.36, "C": -0.36, "Zr": -0.08, "Ag": -0.16}, "cells": [{"contact_face": "(001)", "contact_strains_percent": [-5.5, -5.5], "area_angstrom2": 37.9, "formula": "C40Ag12Si36Zr24", "electron_barrier_eV": 0.11, "hole_barrier_eV": 2.11, "interface_energy_J_per_m2": 1.01, "k_mesh": [4, 4, 1], "largest_force_eV_per_angstrom": 0.054, "relaxation_settled": true, "thickest_mixed_layer_angstrom": 0.0, "contact_atoms": 36, "contact_atoms_over_3.6_angstrom_from_the_semiconductors": 20, "structure_from_the_learned_potential": {"lattice_angstrom": [[6.157, 0.0, 0.0], [0.0, 6.157, 0.0], [-1.539, 1.514, 39.45]], "species": ["Ag", "Ag", "Ag", "Ag", "Zr", "Zr", "Zr", "Zr", "C", "C", "C", "C", "Si", "Si", "Si", "Si", "C", "C", "C", "C", "Si", "Si", "Si", "Si", "C", "C", "C", "C", "Si", "Si", "Si", "Si", "C", "C", "C", "C", "Si", "Si", "Si", "Si", "C", "C", "C", "C", "Si", "Si", "Si", "Si", "C", "C", "C", "C", "Si", "Si", "Si", "Si", "C", "C", "C", "C", "Si", "Si", "Si", "Si", "C", "C", "C", "C", "Si", "Si", "Si", "Si", "C", "C", "C", "C", "Si", "Si", "Si", "Si", "C", "C", "C", "C", "Zr", "Zr", "Zr", "Zr", "Ag", "Ag", "Ag", "Ag", "Zr", "Zr", "Zr", "Zr", "Zr", "Zr", "Zr", "Zr", "Ag", "Ag", "Ag", "Ag", "Zr", "Zr", "Zr", "Zr", "Zr", "Zr", "Zr", "Zr"], "cartesian_positions_angstrom": [[1.55, 6.16, -12.7], [4.629, 6.16, -12.7], [1.55, 3.082, -12.7], [4.629, 3.082, -12.7], [3.087, 1.537, -10.5], [0.008, 1.544, -10.5], [3.083, 4.616, -10.5], [6.162, 4.623, -10.5], [4.617, 3.084, -9.358], [4.617, 0.005, -9.358], [1.539, 3.084, -9.358], [1.539, 6.162, -9.358], [0.0, 6.16, -8.175], [0.0, 3.082, -8.175], [3.078, 3.081, -8.175], [3.078, 6.16, -8.175], [3.078, 1.542, -7.076], [-0.0, 1.543, -7.076], [3.079, 4.621, -7.076], [-0.001, 4.622, -7.076], [1.539, 1.542, -5.987], [1.539, 4.62, -5.988], [4.618, 4.62, -5.987], [4.618, 1.542, -5.987], [1.539, 0.002, -4.903], [1.539, 3.081, -4.903], [4.618, 0.002, -4.903], [4.618, 3.08, -4.903], [3.079, 3.079, -3.81], [3.079, 0.0, -3.81], [6.157, 3.079, -3.81], [6.157, 0.0, -3.81], [3.079, 4.618, -2.721], [3.079, 1.539, -2.721], [6.157, 4.618, -2.721], [6.157, 1.539, -2.721], [4.618, 1.539, -1.633], [4.618, 4.618, -1.633], [1.539, 1.539, -1.633], [1.539, 4.618, -1.633], [4.618, 3.079, -0.544], [4.618, 0.0, -0.544], [1.539, 3.079, -0.544], [1.539, 0.0, -0.544], [0.0, 0.0, 0.544], [0.0, 3.079, 0.544], [3.079, 0.0, 0.544], [3.079, 3.079, 0.544], [0.0, 1.539, 1.633], [0.0, 4.618, 1.633], [3.079, 1.539, 1.633], [3.079, 4.618, 1.633], [1.539, 4.618, 2.721], [1.539, 1.539, 2.721], [4.618, 4.618, 2.721], [4.618, 1.539, 2.721], [1.539, 0.0, 3.81], [1.539, 3.079, 3.81], [4.618, 0.0, 3.81], [4.618, 3.079, 3.81], [3.079, 3.077, 4.898], [3.079, -0.001, 4.897], [6.158, 3.077, 4.898], [6.158, -0.002, 4.898], [3.079, 1.537, 5.991], [3.079, 4.617, 5.99], [6.157, 4.616, 5.991], [6.157, 1.538, 5.99], [1.54, 1.535, 7.074], [1.54, 4.614, 7.075], [4.618, 1.535, 7.075], [4.618, 4.614, 7.075], [1.539, -0.004, 8.162], [4.617, -0.004, 8.162], [4.618, 3.075, 8.163], [1.539, 3.074, 8.162], [3.079, -0.005, 9.262], [0.0, -0.005, 9.262], [0.0, 3.074, 9.263], [3.079, 3.074, 9.262], [3.076, 1.536, 10.446], [3.077, 4.614, 10.446], [6.155, 4.615, 10.446], [6.155, 1.536, 10.446], [4.617, -0.001, 11.592], [1.538, -0.002, 11.592], [1.537, 3.076, 11.592], [4.616, 3.077, 11.592], [3.08, 4.611, 13.797], [0.001, 1.532, 13.797], [0.001, 4.611, 13.797], [3.08, 1.532, 13.797], [1.54, 6.146, 15.906], [1.54, 3.068, 15.906], [4.619, 6.146, 15.906], [4.619, 3.068, 15.906], [0.004, 1.524, 18.138], [0.004, 4.603, 18.138], [3.082, 1.524, 18.138], [3.082, 4.603, 18.138], [4.626, 3.064, 20.276], [4.626, 6.142, 20.276], [1.548, 3.064, 20.276], [1.548, 6.142, 20.276], [0.008, 1.519, 22.418], [0.008, 4.598, 22.418], [3.086, 1.519, 22.418], [3.086, 4.598, 22.418], [4.627, 3.054, 24.648], [4.628, 6.133, 24.648], [1.548, 3.055, 24.648], [1.549, 6.134, 24.648]]}, "structure_relaxed_in_r2scan": {"lattice_angstrom": [[6.157, 0.0, 0.0], [0.0, 6.157, 0.0], [-1.538, 1.518, 39.593]], "species": ["Ag", "Ag", "Ag", "Ag", "Zr", "Zr", "Zr", "Zr", "C", "C", "C", "C", "Si", "Si", "Si", "Si", "C", "C", "C", "C", "Si", "Si", "Si", "Si", "C", "C", "C", "C", "Si", "Si", "Si", "Si", "C", "C", "C", "C", "Si", "Si", "Si", "Si", "C", "C", "C", "C", "Si", "Si", "Si", "Si", "C", "C", "C", "C", "Si", "Si", "Si", "Si", "C", "C", "C", "C", "Si", "Si", "Si", "Si", "C", "C", "C", "C", "Si", "Si", "Si", "Si", "C", "C", "C", "C", "Si", "Si", "Si", "Si", "C", "C", "C", "C", "Zr", "Zr", "Zr", "Zr", "Ag", "Ag", "Ag", "Ag", "Zr", "Zr", "Zr", "Zr", "Zr", "Zr", "Zr", "Zr", "Ag", "Ag", "Ag", "Ag", "Zr", "Zr", "Zr", "Zr", "Zr", "Zr", "Zr", "Zr"], "cartesian_positions_angstrom": [[1.543, 6.16, -12.768], [4.622, 6.16, -12.768], [1.543, 3.082, -12.768], [4.622, 3.082, -12.768], [3.079, 1.544, -10.51], [0.001, 1.538, -10.51], [3.081, 4.623, -10.51], [6.16, 4.617, -10.51], [4.619, 3.08, -9.359], [4.619, 0.001, -9.359], [1.54, 3.08, -9.359], [1.541, 6.158, -9.359], [0.001, 6.158, -8.181], [0.001, 3.08, -8.181], [3.08, 3.08, -8.181], [3.08, 6.159, -8.181], [3.079, 1.541, -7.072], [0.0, 1.54, -7.072], [3.079, 4.619, -7.072], [0.0, 4.619, -7.072], [1.54, 1.54, -5.988], [1.54, 4.619, -5.987], [4.618, 4.619, -5.987], [4.618, 1.54, -5.987], [1.54, 0.001, -4.898], [1.54, 3.08, -4.898], [4.618, 0.001, -4.898], [4.618, 3.08, -4.898], [3.079, 3.079, -3.81], [3.079, 0.0, -3.81], [6.157, 3.079, -3.81], [6.157, 0.0, -3.81], [3.079, 4.618, -2.721], [3.079, 1.539, -2.721], [6.157, 4.618, -2.721], [6.157, 1.539, -2.721], [4.618, 1.539, -1.633], [4.618, 4.618, -1.633], [1.539, 1.539, -1.633], [1.539, 4.618, -1.633], [4.618, 3.079, -0.544], [4.618, 0.0, -0.544], [1.539, 3.079, -0.544], [1.539, 0.0, -0.544], [0.0, 0.0, 0.544], [0.0, 3.079, 0.544], [3.079, 0.0, 0.544], [3.079, 3.079, 0.544], [0.0, 1.539, 1.633], [0.0, 4.618, 1.633], [3.079, 1.539, 1.633], [3.079, 4.618, 1.633], [1.539, 4.618, 2.721], [1.539, 1.539, 2.721], [4.618, 4.618, 2.721], [4.618, 1.539, 2.721], [1.539, 0.0, 3.81], [1.539, 3.079, 3.81], [4.618, 0.0, 3.81], [4.618, 3.079, 3.81], [3.078, 3.08, 4.9], [3.078, -0.0, 4.9], [6.157, 3.08, 4.9], [6.157, 0.0, 4.9], [3.079, 1.54, 5.986], [3.08, 4.618, 5.988], [6.157, 4.618, 5.988], [6.158, 1.54, 5.986], [1.54, 1.538, 7.074], [1.54, 4.617, 7.075], [4.618, 1.538, 7.074], [4.618, 4.617, 7.076], [1.539, -0.001, 8.158], [4.618, -0.0, 8.158], [4.618, 3.077, 8.158], [1.539, 3.077, 8.158], [3.078, -0.001, 9.265], [0.0, -0.001, 9.265], [0.0, 3.078, 9.265], [3.078, 3.078, 9.265], [3.079, 1.538, 10.442], [3.079, 4.616, 10.442], [6.158, 4.616, 10.442], [6.158, 1.538, 10.442], [4.617, -0.003, 11.59], [1.539, -0.003, 11.59], [1.539, 3.076, 11.59], [4.618, 3.076, 11.59], [3.08, 4.61, 13.831], [0.002, 1.532, 13.831], [0.002, 4.61, 13.831], [3.08, 1.532, 13.831], [1.542, 6.147, 15.956], [1.542, 3.068, 15.956], [4.621, 6.147, 15.956], [4.62, 3.068, 15.956], [0.004, 1.527, 18.15], [0.004, 4.606, 18.15], [3.082, 1.527, 18.15], [3.082, 4.606, 18.15], [4.623, 3.064, 20.311], [4.623, 6.143, 20.311], [1.544, 3.064, 20.311], [1.544, 6.143, 20.311], [0.006, 1.523, 22.476], [0.006, 4.602, 22.476], [3.084, 1.523, 22.476], [3.084, 4.602, 22.476], [4.624, 3.061, 24.676], [4.624, 6.14, 24.676], [1.546, 3.061, 24.676], [1.545, 6.14, 24.676]]}}, {"contact_face": "(001)", "contact_strains_percent": [5.6, 5.6], "area_angstrom2": 47.4, "formula": "C54Ag12Si51Zr25", "electron_barrier_eV": 0.15, "hole_barrier_eV": 2.07, "interface_energy_J_per_m2": 1.43, "rough_electron_barriers_at_the_semiconductors_upper_and_lower_faces_from_the_field_in_its_middle_eV": [0.27, 0.03], "k_mesh": [4, 4, 1], "largest_force_eV_per_angstrom": 0.086, "relaxation_settled": true, "thickest_mixed_layer_angstrom": 0.0, "contact_atoms": 37, "contact_atoms_over_3.6_angstrom_from_the_semiconductors": 26, "structure_from_the_learned_potential": {"lattice_angstrom": [[3.079, 6.157, 0.0], [-6.157, 3.079, 0.0], [-3.118, -1.516, 39.727]], "species": ["Ag", "Ag", "Ag", "Ag", "Zr", "Zr", "Zr", "Zr", "Zr", "C", "C", "C", "C", "C", "Si", "Si", "Si", "Si", "Si", "C", "C", "C", "C", "C", "Si", "Si", "Si", "Si", "Si", "C", "C", "C", "C", "C", "Si", "Si", "Si", "Si", "Si", "C", "C", "C", "C", "C", "Si", "Si", "Si", "Si", "Si", "C", "C", "C", "C", "C", "Si", "Si", "Si", "Si", "Si", "C", "C", "C", "C", "C", "Si", "Si", "Si", "Si", "Si", "C", "C", "C", "C", "C", "Si", "Si", "Si", "Si", "Si", "C", "C", "C", "C", "C", "Si", "Si", "Si", "Si", "Si", "C", "C", "C", "C", "C", "Si", "Si", "Si", "Si", "Si", "C", "C", "C", "C", "C", "Si", "Si", "Si", "Si", "Si", "C", "C", "C", "C", "Si", "Zr", "Zr", "Zr", "Zr", "Ag", "Ag", "Ag", "Ag", "Zr", "Zr", "Zr", "Zr", "Zr", "Zr", "Zr", "Zr", "Ag", "Ag", "Ag", "Ag", "Zr", "Zr", "Zr", "Zr", "Zr", "Zr", "Zr", "Zr"], "cartesian_positions_angstrom": [[0.048, 7.673, -13.049], [-1.49, 4.559, -12.957], [-6.087, 3.059, -12.946], [-4.595, 6.131, -12.775], [-3.093, 4.616, -10.521], [0.033, 4.625, -10.51], [0.003, 1.569, -10.51], [-3.074, 7.671, -10.503], [0.001, 7.704, -10.373], [1.544, 6.157, -9.376], [-4.623, 3.09, -9.376], [-1.545, 6.154, -9.376], [-1.534, 3.092, -9.374], [-4.62, 6.161, -9.361], [-6.156, 3.084, -8.186], [-3.081, 6.159, -8.182], [0.003, 3.08, -8.181], [-0.001, 6.135, -8.164], [-3.076, 3.11, -8.165], [-0.001, 7.701, -7.091], [-3.077, 7.702, -7.084], [-0.002, 1.542, -7.081], [-0.001, 4.612, -7.07], [-3.078, 4.632, -7.069], [-1.54, 7.7, -5.992], [-1.54, 1.541, -5.991], [1.543, 4.619, -5.986], [-4.622, 4.622, -5.985], [-1.539, 4.621, -5.979], [-4.618, 3.08, -4.906], [1.539, 3.081, -4.903], [1.539, 6.16, -4.906], [-1.541, 3.078, -4.904], [-1.539, 6.162, -4.904], [0.0, 6.157, -3.81], [-3.079, 3.079, -3.81], [-3.079, 6.157, -3.81], [0.0, 0.0, -3.81], [0.0, 3.079, -3.81], [-3.079, 1.539, -2.721], [-3.079, 4.618, -2.721], [-3.079, 7.696, -2.721], [0.0, 1.539, -2.721], [0.0, 4.618, -2.721], [1.539, 4.618, -1.633], [-1.539, 1.539, -1.633], [-1.539, 4.618, -1.633], [-1.539, 7.696, -1.633], [-4.618, 4.618, -1.633], [1.539, 6.157, -0.544], [-1.539, 3.079, -0.544], [-1.539, 6.157, -0.544], [-4.618, 3.079, -0.544], [1.539, 3.079, -0.544], [-3.079, 6.157, 0.544], [0.0, 0.0, 0.544], [0.0, 3.079, 0.544], [0.0, 6.157, 0.544], [-3.079, 3.079, 0.544], [-3.079, 7.696, 1.633], [0.0, 1.539, 1.633], [0.0, 4.618, 1.633], [-3.079, 1.539, 1.633], [-3.079, 4.618, 1.633], [-1.539, 4.618, 2.721], [-1.539, 7.696, 2.721], [-4.618, 4.618, 2.721], [1.539, 4.618, 2.721], [-1.539, 1.539, 2.721], [-1.539, 6.157, 3.81], [-4.618, 3.079, 3.81], [1.539, 3.079, 3.81], [1.539, 6.157, 3.81], [-1.539, 3.079, 3.81], [0.0, 3.078, 4.899], [0.0, 6.155, 4.899], [-3.078, 3.077, 4.898], [-3.078, 6.156, 4.897], [-0.0, -0.001, 4.898], [-3.078, 4.616, 5.99], [-3.079, 7.695, 5.989], [-0.002, 1.538, 5.991], [-3.077, 1.537, 5.991], [-0.0, 4.616, 5.993], [-4.618, 4.615, 7.073], [-1.539, 7.692, 7.072], [-1.541, 4.61, 7.079], [1.541, 4.618, 7.078], [-1.539, 1.536, 7.083], [-4.618, 3.074, 8.16], [-1.54, 6.151, 8.167], [1.54, 3.077, 8.167], [1.545, 6.154, 8.182], [-1.543, 3.074, 8.182], [-3.078, 6.151, 9.248], [-0.005, 6.151, 9.252], [0.006, 3.072, 9.253], [-6.136, 3.084, 9.259], [-3.098, 3.062, 9.259], [-3.077, 4.603, 10.342], [-3.078, 7.7, 10.342], [-0.018, 7.679, 10.353], [0.017, 1.544, 10.355], [0.0, 4.612, 10.362], [-1.537, 4.545, 11.431], [1.539, 4.678, 11.43], [-1.54, 1.533, 11.444], [-1.564, 7.542, 11.461], [-4.59, 4.757, 11.461], [-1.576, 6.029, 12.582], [-1.566, 3.007, 12.582], [1.567, 6.217, 12.583], [1.575, 3.196, 12.58], [-4.615, 3.071, 13.221], [0.102, 2.194, 13.871], [-0.1, 7.026, 13.876], [-2.393, 4.49, 13.979], [-3.765, 7.813, 13.98], [-4.617, 3.065, 15.861], [0.006, 4.608, 15.878], [-1.531, 1.529, 16.179], [-3.068, 6.152, 16.22], [2.306, 5.404, 17.734], [-0.78, 6.908, 17.722], [0.794, 2.302, 17.721], [-2.299, 3.806, 17.732], [0.006, 4.605, 19.667], [-3.071, 6.145, 19.678], [-1.533, 1.527, 19.687], [-4.611, 3.064, 19.713], [-2.294, 3.864, 21.471], [0.793, 2.319, 21.468], [-0.779, 6.899, 21.476], [2.306, 5.36, 21.474], [0.009, 4.601, 23.269], [-3.075, 6.143, 23.287], [-1.531, 1.534, 23.237], [-4.61, 3.07, 23.256], [-2.271, 3.813, 25.229], [0.744, 2.264, 25.233], [-0.734, 6.939, 25.208], [2.288, 5.411, 25.215]]}, "structure_relaxed_in_r2scan": {"lattice_angstrom": [[3.079, 6.157, 0.0], [-6.157, 3.079, 0.0], [-3.127, -1.511, 39.703]], "species": ["Ag", "Ag", "Ag", "Ag", "Zr", "Zr", "Zr", "Zr", "Zr", "C", "C", "C", "C", "C", "Si", "Si", "Si", "Si", "Si", "C", "C", "C", "C", "C", "Si", "Si", "Si", "Si", "Si", "C", "C", "C", "C", "C", "Si", "Si", "Si", "Si", "Si", "C", "C", "C", "C", "C", "Si", "Si", "Si", "Si", "Si", "C", "C", "C", "C", "C", "Si", "Si", "Si", "Si", "Si", "C", "C", "C", "C", "C", "Si", "Si", "Si", "Si", "Si", "C", "C", "C", "C", "C", "Si", "Si", "Si", "Si", "Si", "C", "C", "C", "C", "C", "Si", "Si", "Si", "Si", "Si", "C", "C", "C", "C", "C", "Si", "Si", "Si", "Si", "Si", "C", "C", "C", "C", "C", "Si", "Si", "Si", "Si", "Si", "C", "C", "C", "C", "Si", "Zr", "Zr", "Zr", "Zr", "Ag", "Ag", "Ag", "Ag", "Zr", "Zr", "Zr", "Zr", "Zr", "Zr", "Zr", "Zr", "Ag", "Ag", "Ag", "Ag", "Zr", "Zr", "Zr", "Zr", "Zr", "Zr", "Zr", "Zr"], "cartesian_positions_angstrom": [[0.066, 7.67, -13.059], [-1.484, 4.541, -12.982], [-6.089, 3.06, -12.946], [-4.598, 6.127, -12.777], [-3.092, 4.611, -10.542], [0.017, 4.623, -10.528], [0.003, 1.578, -10.511], [-3.087, 7.665, -10.499], [-0.004, 7.702, -10.367], [1.542, 6.152, -9.376], [-4.62, 3.09, -9.376], [-1.543, 6.152, -9.378], [-1.536, 3.088, -9.376], [-4.619, 6.159, -9.362], [-6.156, 3.082, -8.192], [-3.084, 6.159, -8.186], [0.005, 3.076, -8.184], [-0.001, 6.126, -8.172], [-3.078, 3.115, -8.172], [0.0, 7.698, -7.086], [-3.077, 7.7, -7.073], [-0.001, 1.538, -7.071], [0.0, 4.608, -7.061], [-3.079, 4.631, -7.06], [-1.54, 7.699, -5.991], [-1.539, 1.539, -5.991], [1.544, 4.617, -5.983], [-4.622, 4.621, -5.982], [-1.539, 4.619, -5.978], [-4.617, 3.079, -4.899], [1.539, 3.08, -4.895], [1.538, 6.158, -4.899], [-1.541, 3.077, -4.898], [-1.538, 6.16, -4.898], [0.0, 6.157, -3.81], [-3.079, 3.079, -3.81], [-3.079, 6.157, -3.81], [0.0, 0.0, -3.81], [0.0, 3.079, -3.81], [-3.079, 1.539, -2.721], [-3.079, 4.618, -2.721], [-3.079, 7.696, -2.721], [0.0, 1.539, -2.721], [0.0, 4.618, -2.721], [1.539, 4.618, -1.633], [-1.539, 1.539, -1.633], [-1.539, 4.618, -1.633], [-1.539, 7.696, -1.633], [-4.618, 4.618, -1.633], [1.539, 6.157, -0.544], [-1.539, 3.079, -0.544], [-1.539, 6.157, -0.544], [-4.618, 3.079, -0.544], [1.539, 3.079, -0.544], [-3.079, 6.157, 0.544], [0.0, 0.0, 0.544], [0.0, 3.079, 0.544], [0.0, 6.157, 0.544], [-3.079, 3.079, 0.544], [-3.079, 7.696, 1.633], [0.0, 1.539, 1.633], [0.0, 4.618, 1.633], [-3.079, 1.539, 1.633], [-3.079, 4.618, 1.633], [-1.539, 4.618, 2.721], [-1.539, 7.696, 2.721], [-4.618, 4.618, 2.721], [1.539, 4.618, 2.721], [-1.539, 1.539, 2.721], [-1.539, 6.157, 3.81], [-4.618, 3.079, 3.81], [1.539, 3.079, 3.81], [1.539, 6.157, 3.81], [-1.539, 3.079, 3.81], [-0.0, 3.078, 4.904], [0.0, 6.156, 4.904], [-3.078, 3.076, 4.902], [-3.078, 6.156, 4.902], [-0.0, 0.0, 4.902], [-3.079, 4.616, 5.989], [-3.078, 7.695, 5.988], [-0.001, 1.539, 5.993], [-3.077, 1.537, 5.994], [0.0, 4.616, 5.993], [-4.616, 4.617, 7.083], [-1.54, 7.694, 7.082], [-1.542, 4.614, 7.085], [1.543, 4.619, 7.086], [-1.539, 1.538, 7.092], [-4.617, 3.076, 8.163], [-1.542, 6.152, 8.17], [1.542, 3.08, 8.169], [1.546, 6.154, 8.182], [-1.545, 3.079, 8.182], [-3.078, 6.156, 9.265], [-0.004, 6.157, 9.261], [0.005, 3.075, 9.261], [-6.137, 3.087, 9.272], [-3.097, 3.066, 9.273], [-3.074, 4.607, 10.351], [-3.081, 7.704, 10.351], [-0.015, 7.678, 10.347], [0.016, 1.553, 10.347], [0.001, 4.616, 10.36], [-1.529, 4.552, 11.447], [1.531, 4.68, 11.447], [-1.539, 1.537, 11.449], [-1.558, 7.553, 11.472], [-4.598, 4.756, 11.47], [-1.576, 6.044, 12.58], [-1.564, 3.007, 12.571], [1.566, 6.223, 12.572], [1.577, 3.187, 12.579], [-4.616, 3.075, 13.208], [0.091, 2.21, 13.874], [-0.09, 7.016, 13.878], [-2.383, 4.5, 13.991], [-3.77, 7.806, 13.992], [-4.616, 3.074, 15.878], [0.004, 4.608, 15.854], [-1.532, 1.529, 16.16], [-3.076, 6.149, 16.223], [2.306, 5.409, 17.677], [-0.768, 6.892, 17.673], [0.777, 2.325, 17.682], [-2.296, 3.808, 17.676], [0.004, 4.611, 19.633], [-3.069, 6.15, 19.621], [-1.537, 1.528, 19.648], [-4.612, 3.066, 19.62], [-2.318, 3.868, 21.447], [0.824, 2.301, 21.433], [-0.812, 6.915, 21.463], [2.329, 5.35, 21.454], [0.007, 4.598, 23.234], [-3.081, 6.143, 23.285], [-1.525, 1.536, 23.187], [-4.612, 3.077, 23.242], [-2.276, 3.797, 25.209], [0.722, 2.274, 25.23], [-0.708, 6.931, 25.183], [2.286, 5.428, 25.2]]}}, {"contact_face": "(001)", "contact_strains_percent": [-5.5, -5.5], "area_angstrom2": 47.4, "formula": "C50Ag15Si48Zr28", "electron_barrier_eV": 0.35, "hole_barrier_eV": 1.88, "interface_energy_J_per_m2": 1.2, "rough_electron_barriers_at_the_semiconductors_upper_and_lower_faces_from_the_field_in_its_middle_eV": [0.29, 0.4], "k_mesh": [4, 4, 1], "largest_force_eV_per_angstrom": 0.105, "relaxation_settled": true, "thickest_mixed_layer_angstrom": 1.9, "contact_atoms": 43, "contact_atoms_over_3.6_angstrom_from_the_semiconductors": 24, "structure_from_the_learned_potential": {"lattice_angstrom": [[3.079, 6.157, 0.0], [-6.157, 3.079, 0.0], [2.855, -0.366, 40.111]], "species": ["Ag", "Ag", "Ag", "Ag", "Ag", "Si", "Zr", "Zr", "Zr", "Zr", "Si", "C", "C", "C", "C", "C", "Si", "Si", "Si", "Si", "Si", "C", "C", "C", "C", "C", "Si", "Si", "Si", "Si", "Si", "C", "C", "C", "C", "C", "Si", "Si", "Si", "Si", "Si", "C", "C", "C", "C", "C", "Si", "Si", "Si", "Si", "Si", "C", "C", "C", "C", "C", "Si", "Si", "Si", "Si", "Si", "C", "C", "C", "C", "C", "Si", "Si", "Si", "Si", "Si", "C", "C", "C", "C", "C", "Si", "Si", "Si", "Si", "Si", "C", "C", "C", "C", "C", "Si", "Si", "Si", "Si", "Si", "C", "C", "C", "C", "C", "Si", "Si", "Si", "Si", "Si", "C", "C", "C", "C", "C", "Zr", "Zr", "Zr", "Zr", "Si", "Ag", "Ag", "Ag", "Ag", "Ag", "Zr", "Zr", "Zr", "Zr", "Zr", "Zr", "Zr", "Zr", "Zr", "Zr", "Ag", "Ag", "Ag", "Ag", "Ag", "Zr", "Zr", "Zr", "Zr", "Zr", "Zr", "Zr", "Zr", "Zr", "Zr"], "cartesian_positions_angstrom": [[0.123, 5.943, -13.143], [-1.938, 8.475, -13.091], [1.561, 3.581, -13.069], [-2.519, 3.655, -12.961], [-0.665, 1.525, -12.869], [-2.258, 6.025, -12.326], [-4.455, 4.654, -10.828], [-0.34, 7.709, -10.683], [-0.595, 4.536, -10.538], [-3.312, 7.769, -10.457], [-0.918, 1.532, -10.317], [1.448, 6.172, -9.364], [1.518, 3.171, -9.331], [-4.649, 3.013, -9.331], [-1.527, 6.188, -9.296], [-1.555, 3.019, -9.284], [-3.064, 6.153, -8.208], [-3.108, 3.055, -8.204], [0.044, 3.078, -8.175], [-6.138, 3.09, -8.17], [-0.024, 6.191, -8.155], [-3.086, 4.609, -7.115], [0.005, 1.544, -7.087], [0.001, 4.626, -7.074], [-3.085, 7.697, -7.07], [-3.08, 1.554, -7.046], [-1.542, 4.62, -6.0], [-4.609, 4.615, -5.994], [1.539, 4.62, -5.985], [-1.539, 1.546, -5.983], [-1.543, 7.699, -5.98], [-4.618, 3.084, -4.899], [1.539, 3.075, -4.904], [1.541, 6.162, -4.899], [-1.538, 3.085, -4.903], [-1.545, 6.154, -4.902], [0.0, 6.157, -3.81], [-3.079, 3.079, -3.81], [-3.079, 6.157, -3.81], [0.0, 0.0, -3.81], [0.0, 3.079, -3.81], [-3.079, 1.539, -2.721], [-3.079, 4.618, -2.721], [-3.079, 7.696, -2.721], [0.0, 1.539, -2.721], [0.0, 4.618, -2.721], [1.539, 4.618, -1.633], [-1.539, 1.539, -1.633], [-1.539, 4.618, -1.633], [-1.539, 7.696, -1.633], [-4.618, 4.618, -1.633], [1.539, 6.157, -0.544], [-1.539, 3.079, -0.544], [-1.539, 6.157, -0.544], [-4.618, 3.079, -0.544], [1.539, 3.079, -0.544], [-3.079, 6.157, 0.544], [0.0, 0.0, 0.544], [0.0, 3.079, 0.544], [0.0, 6.157, 0.544], [-3.079, 3.079, 0.544], [-3.079, 7.696, 1.633], [0.0, 1.539, 1.633], [0.0, 4.618, 1.633], [-3.079, 1.539, 1.633], [-3.079, 4.618, 1.633], [-1.539, 4.618, 2.721], [-1.539, 7.696, 2.721], [-4.618, 4.618, 2.721], [1.539, 4.618, 2.721], [-1.539, 1.539, 2.721], [-1.539, 6.157, 3.81], [-4.618, 3.079, 3.81], [1.539, 3.079, 3.81], [1.539, 6.157, 3.81], [-1.539, 3.079, 3.81], [0.001, 3.078, 4.896], [-0.001, 6.159, 4.9], [-3.078, 3.077, 4.899], [-3.076, 6.152, 4.9], [-0.0, -0.002, 4.895], [0.0, 1.538, 5.979], [-3.078, 7.691, 5.991], [0.0, 4.62, 5.991], [-3.083, 1.542, 5.998], [-3.074, 4.611, 5.998], [-1.53, 1.539, 7.068], [-4.626, 4.61, 7.069], [1.54, 4.614, 7.074], [-1.53, 4.599, 7.081], [-1.548, 7.708, 7.081], [1.54, 6.164, 8.152], [-4.618, 6.143, 8.153], [-1.539, 6.154, 8.176], [-4.646, 3.089, 8.179], [-1.511, 3.06, 8.178], [-3.074, 6.154, 9.234], [-0.004, 6.15, 9.233], [-3.078, 3.073, 9.246], [3.041, 6.165, 9.315], [0.039, 3.06, 9.315], [-3.057, 1.554, 10.372], [-3.096, 4.595, 10.372], [-3.147, 7.713, 10.402], [0.066, 4.592, 10.402], [-0.0, 1.535, 10.576], [-4.634, 2.437, 11.653], [-1.524, 3.703, 11.651], [1.019, 6.19, 11.666], [-4.089, 6.114, 11.67], [0.004, 1.531, 12.57], [-1.533, 6.149, 13.591], [-3.864, 4.289, 13.978], [-2.285, 1.859, 13.978], [-3.382, 8.46, 13.99], [0.308, 3.83, 13.99], [0.584, 5.834, 16.098], [-1.22, 8.273, 16.11], [0.001, 1.528, 16.076], [-1.857, 4.022, 16.112], [-3.659, 6.459, 16.102], [-3.387, 8.617, 18.326], [-2.14, 1.834, 18.327], [-4.011, 4.294, 18.329], [0.317, 3.671, 18.322], [-1.534, 6.144, 18.352], [-4.3, 2.143, 20.474], [0.004, 1.53, 20.484], [-1.831, 3.986, 20.466], [-3.689, 6.46, 20.469], [0.626, 5.838, 20.475], [-3.38, 8.594, 22.612], [-2.148, 1.84, 22.62], [-3.977, 4.303, 22.601], [0.31, 3.683, 22.625], [-1.533, 6.135, 22.636], [-1.209, 8.333, 24.816], [0.022, 1.51, 24.81], [-1.84, 3.997, 24.911], [-3.701, 6.416, 24.858], [0.62, 5.82, 24.866]]}, "structure_relaxed_in_r2scan": {"lattice_angstrom": [[3.079, 6.157, 0.0], [-6.157, 3.079, 0.0], [2.814, -0.409, 40.078]], "species": ["Ag", "Ag", "Ag", "Ag", "Ag", "Si", "Zr", "Zr", "Zr", "Zr", "Si", "C", "C", "C", "C", "C", "Si", "Si", "Si", "Si", "Si", "C", "C", "C", "C", "C", "Si", "Si", "Si", "Si", "Si", "C", "C", "C", "C", "C", "Si", "Si", "Si", "Si", "Si", "C", "C", "C", "C", "C", "Si", "Si", "Si", "Si", "Si", "C", "C", "C", "C", "C", "Si", "Si", "Si", "Si", "Si", "C", "C", "C", "C", "C", "Si", "Si", "Si", "Si", "Si", "C", "C", "C", "C", "C", "Si", "Si", "Si", "Si", "Si", "C", "C", "C", "C", "C", "Si", "Si", "Si", "Si", "Si", "C", "C", "C", "C", "C", "Si", "Si", "Si", "Si", "Si", "C", "C", "C", "C", "C", "Zr", "Zr", "Zr", "Zr", "Si", "Ag", "Ag", "Ag", "Ag", "Ag", "Zr", "Zr", "Zr", "Zr", "Zr", "Zr", "Zr", "Zr", "Zr", "Zr", "Ag", "Ag", "Ag", "Ag", "Ag", "Zr", "Zr", "Zr", "Zr", "Zr", "Zr", "Zr", "Zr", "Zr", "Zr"], "cartesian_positions_angstrom": [[0.163, 6.013, -13.13], [-1.937, 8.508, -13.057], [1.603, 3.617, -13.045], [-2.48, 3.643, -12.891], [-0.629, 1.551, -12.886], [-2.189, 6.034, -12.279], [-4.428, 4.662, -10.864], [-0.311, 7.694, -10.658], [-0.534, 4.481, -10.507], [-3.246, 7.774, -10.409], [-0.902, 1.527, -10.344], [1.459, 6.175, -9.352], [1.511, 3.176, -9.329], [-4.64, 3.003, -9.329], [-1.533, 6.176, -9.294], [-1.558, 3.004, -9.264], [-3.073, 6.134, -8.204], [-3.11, 3.058, -8.199], [0.036, 3.074, -8.16], [-6.143, 3.095, -8.165], [-0.031, 6.181, -8.153], [-3.088, 4.605, -7.106], [0.005, 1.539, -7.076], [0.0, 4.621, -7.068], [-3.085, 7.695, -7.077], [-3.082, 1.548, -7.05], [-1.544, 4.617, -5.998], [-4.61, 4.612, -5.989], [1.541, 4.619, -5.987], [-1.545, 1.543, -5.982], [-1.546, 7.696, -5.983], [-4.618, 3.08, -4.896], [1.54, 3.075, -4.901], [1.542, 6.158, -4.897], [-1.538, 3.082, -4.9], [-1.546, 6.153, -4.9], [0.0, 6.157, -3.81], [-3.079, 3.079, -3.81], [-3.079, 6.157, -3.81], [0.0, 0.0, -3.81], [0.0, 3.079, -3.81], [-3.079, 1.539, -2.721], [-3.079, 4.618, -2.721], [-3.079, 7.696, -2.721], [0.0, 1.539, -2.721], [0.0, 4.618, -2.721], [1.539, 4.618, -1.633], [-1.539, 1.539, -1.633], [-1.539, 4.618, -1.633], [-1.539, 7.696, -1.633], [-4.618, 4.618, -1.633], [1.539, 6.157, -0.544], [-1.539, 3.079, -0.544], [-1.539, 6.157, -0.544], [-4.618, 3.079, -0.544], [1.539, 3.079, -0.544], [-3.079, 6.157, 0.544], [0.0, 0.0, 0.544], [0.0, 3.079, 0.544], [0.0, 6.157, 0.544], [-3.079, 3.079, 0.544], [-3.079, 7.696, 1.633], [0.0, 1.539, 1.633], [0.0, 4.618, 1.633], [-3.079, 1.539, 1.633], [-3.079, 4.618, 1.633], [-1.539, 4.618, 2.721], [-1.539, 7.696, 2.721], [-4.618, 4.618, 2.721], [1.539, 4.618, 2.721], [-1.539, 1.539, 2.721], [-1.539, 6.157, 3.81], [-4.618, 3.079, 3.81], [1.539, 3.079, 3.81], [1.539, 6.157, 3.81], [-1.539, 3.079, 3.81], [0.001, 3.079, 4.898], [-0.001, 6.159, 4.901], [-3.078, 3.078, 4.899], [-3.078, 6.155, 4.901], [-0.001, -0.001, 4.898], [0.0, 1.539, 5.982], [-3.081, 7.693, 5.991], [0.003, 4.621, 5.991], [-3.079, 1.543, 5.994], [-3.078, 4.613, 5.993], [-1.532, 1.54, 7.078], [-4.625, 4.616, 7.078], [1.539, 4.617, 7.086], [-1.534, 4.597, 7.075], [-1.545, 7.715, 7.076], [1.543, 6.165, 8.165], [-4.621, 6.147, 8.166], [-1.54, 6.156, 8.152], [-4.637, 3.087, 8.175], [-1.519, 3.068, 8.175], [-3.058, 6.164, 9.22], [-0.022, 6.147, 9.218], [-3.078, 3.077, 9.252], [3.066, 6.172, 9.322], [0.013, 3.061, 9.322], [-3.074, 1.539, 10.333], [-3.081, 4.614, 10.336], [-3.134, 7.717, 10.396], [0.056, 4.596, 10.393], [-0.002, 1.538, 10.552], [-4.606, 2.269, 11.722], [-1.543, 3.88, 11.721], [1.046, 6.212, 11.619], [-4.111, 6.098, 11.629], [0.004, 1.536, 12.535], [-1.534, 6.151, 13.549], [-3.88, 4.282, 13.943], [-2.268, 1.863, 13.937], [-3.404, 8.503, 13.994], [0.333, 3.796, 13.992], [0.575, 5.828, 16.052], [-1.193, 8.291, 16.095], [0.007, 1.532, 16.089], [-1.873, 4.009, 16.091], [-3.642, 6.47, 16.064], [-3.394, 8.632, 18.313], [-2.127, 1.838, 18.323], [-4.015, 4.301, 18.33], [0.332, 3.674, 18.308], [-1.535, 6.149, 18.307], [-4.302, 2.139, 20.462], [0.004, 1.535, 20.484], [-1.831, 4.0, 20.454], [-3.682, 6.464, 20.458], [0.615, 5.834, 20.462], [-3.386, 8.589, 22.599], [-2.154, 1.832, 22.603], [-3.968, 4.323, 22.598], [0.297, 3.704, 22.626], [-1.522, 6.143, 22.645], [-1.208, 8.353, 24.81], [0.013, 1.518, 24.788], [-1.84, 3.98, 24.899], [-3.704, 6.437, 24.869], [0.619, 5.835, 24.869]]}}], "notes_on_the_results": {"notes": ["in 1 of its 3 cells the two crystals have mixed, so the interface isn't abrupt: the barrier there is that of the mixed layer found, and not of the contact's own crystal and face, and the interface energy includes the heat of that reaction, as far as this thin cell and short search let it go", "the search could add or remove atoms at the chemical potentials given, as if from a reservoir, and the interface energy includes what that gained; had the two crystals been their only source, with pure elements left over, the same cells would give 1.43 J/m², or less if those elements reacted in turn"]}, "run_times": ["structure search with the learned potential PET-MAD, 3 runs (112 to 142 atoms): 381 to 734 s each on 16 vCPUs (AMD EPYC, Intel Xeon).", "r²SCAN relaxation in our DFT code, 3 runs (112 to 142 atoms): 88 to 216 s each on 16 vCPUs (Intel Xeon).", "r²SCAN single point in our DFT code (112 atoms): 533 s on 16 vCPUs (Intel Xeon).", "r²SCAN single point in our DFT code, 2 runs (141 to 142 atoms): 147 to 263 s each on 16 vCPUs (Intel Xeon)."]}